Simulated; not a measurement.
{"formula": "RbFeIrO6", "space_group": "C2", "property": "refractive index and optical absorption", "method": {"name": "r²SCAN+U by independent particles, moved to HSE06's gap, without excitons, local fields, phonons or spin–orbit coupling", "program": "dft", "known_error": "We have no test on magnets, and in our tests on 54 other crystals with direct gaps over 1.2 eV, it missed the refractive index measured below the gap by 3% on average."}, "notes": ["Spin–orbit coupling, which is left out, may change the gap and this spectrum.", "The onsets share the error of HSE06's gap. In our tests on 44 magnetic insulators of 3d metals, HSE06 missed the measured gap, mostly an edge of absorption, by 0.7 eV on average, and was usually too wide.", "Coordinates of k are in the reciprocal axes of the conventional cell.", "The remaining notes are on the crystal's structure and ground state.", "The magnetic orders were compared without spin–orbit coupling, which is strong on Ir, and can change which is lowest.", "r²SCAN+U can choose the wrong magnetic order, or give one to a crystal that really has none."], "caution": "Some of these results are doubtful; see the notes after them.", "values": {"refractive_index_at_long_wavelengths": 2.5, "electronic_permittivity": 6.27, "refractive_index_at_589_nm": 2.73, "refractive_index_at_589_nm_by_polarisation": {"at 15° from a": 2.33, "at 18° from c": 2.47, "along b": 3.39}, "birefringence_at_long_wavelengths": 0.588, "birefringence_at_589_nm": 1.06, "abbe_number": null, "onset_of_direct_absorption_at_1_per_μm_eV": 1.73, "onset_above_band_gap_eV": 0.07, "onset_of_direct_absorption_at_10_per_μm_eV": 1.91, "direct_absorption_at_589_nm_per_μm": 18, "efficiency_of_an_ideal_solar_cell_0.5_μm_thick_by_direct_absorption_percent": 27.1}, "structure": {"cell": {"a": 5.328, "b": 8.645, "c": 6.219, "beta": 92.78}, "sites": [["Rb", "2a", 0, 0, 0], ["Fe", "2b", 0, 0.6812, 0.5], ["Ir", "2b", 0, 0.3386, 0.5], ["O", "4c", 0.1034, 0.5183, 0.6707], ["O", "4c", 0.1849, 0.2209, 0.687], ["O", "4c", 0.1969, 0.8215, 0.6591]], "relaxed_in": "r²SCAN+U (U = 2.5 eV on Fe)", "starting_structure": "a calculated one from the Alexandria database"}, "ground_state": {"method": "r²SCAN+U", "program": "dft", "energy_above_hull_meV_per_atom": 100, "magnetic_order": "ferrimagnetic", "kind_of_order_is_decided_in_this_method": false}, "notes_on_the_results": {"notes": ["Every transition is moved up by 1.05 eV, which makes the least direct gap 1.73 eV, as in HSE06. The band gap in HSE06 is 1.66 eV, and without a phonon or the flip of a spin nothing is absorbed between the two.", "The transition across r²SCAN+U's least direct gap, at the zone-boundary point k = (0, 1, 0), is weak: its Kane energy 2|p|²/m is 0.25 eV, as a mean over polarisations. The first transition at that point whose mean Kane energy is 1 eV or more lies 1.71 eV higher.", "Some polarisation reaches 1 per μm at 1.73 eV, and at 1.97 eV all of them do, a spread of 0.24 eV. The first polarisation lies perpendicular to the bc plane and the last at 5° from c, 87° apart.", "Up to 9 eV, the mean ε₂, smoothed by 0.1 eV, has 5 peaks, of which the lowest in energy and the most prominent are 4.8 at 2.1 eV, 7.1 at 3.1 eV, 7.2 at 3.5 eV and 5.1 at 7.6 eV.", "Light of 589 nm lies above the direct gap, so the index there is the real part of a complex one, which we haven't tested and which can change fast with the wavelength. The mean index doesn't rise from 656 nm to 486, where it is 3.12 and 2.87, so it has no Abbe number.", "Sunlight (AM1.5G) offers 23.8 mA/cm² above the band gap of 1.66 eV, of which a film 500 nm thick on a mirror, with no reflection at its front, absorbs 21.7 by direct transitions. With only the radiative loss of a perfect absorber with that gap, a film's efficiency would be 27.1%. That is as uncertain as the absorption near the edge.", "The shift exceeds the gap that it corrects, so the strength of the absorption near the edge is uncertain. Where that absorption is strong, the index is uncertain too, even at long wavelengths. In a magnet one shift for all transitions is crude, and those within an ion's own shell, which colour many such crystals, are missing. If p, d or f levels of Ir form a band edge, spin–orbit coupling mixes them, which can brighten a weak or forbidden transition, though not one that parity forbids, and can shrink the spread between polarisations.", "HSE06 can hold up moments and open a false gap in a compound of a 4d or 5d metal that is really a metal, as many ruthenates and molybdates are.", "The remaining notes are on the crystal's structure and ground state.", "The crystal's relaxation began in space group P312 with 9 atoms in the primitive cell, and didn't keep that symmetry.", "The magnetic order is undecided, since the lowest states are too close to rank with confidence.", "The crystal has moments on Ir, which has no U, and in our tests on such compounds the gap in r²SCAN+U was typically a third of HSE06's."]}, "run_times": {"this_property": ["HSE06 single point with band energies (9 atoms, 48 k-points, bands at 9 k-points, spin-polarised): 19 s on 16 vCPUs (AMD EPYC).", "r²SCAN+U single point with independent-particle optics (9 atoms, 252 k-points, 126-point k-mesh for the optics, 80 bands, k·p interpolation between the k-points, spin-polarised): 24 s on 16 vCPUs (AMD EPYC).", "r²SCAN+U single point with independent-particle optics (9 atoms, 252 k-points, 1 k-point for the optics, 23 empty bands, spin-polarised): 18 s on 16 vCPUs (AMD EPYC).", "Together these used 16 vCPU-minutes."]}}